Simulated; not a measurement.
{"formula": "Li2Ge3Br8", "space_group": "C2/m", "property": "electric field gradients and quadrupole couplings", "method": {"name": "r²SCAN+rVV10", "program": "dft", "known_error": "In our tests on 74 crystals, 83 quadrupole couplings of various elements lay typically 10% from the measured ones, and within 25% four times in five, though small ones can be far off."}, "notes": ["The gradients are for atoms at rest. Vzz is the tensor's principal value of largest size. A coupling is the size of eQVzz/h, for the isotope's tabulated quadrupole moment Q (Stone, IAEA, INDC(NDS)-0833, 2021). A site's number counts its element's sites in the structure's order.", "The remaining notes are on the crystal's structure and ground state.", "The gap of a halide in r²SCAN+rVV10 is typically 25 to 35% too narrow, by our tests."], "caution": "Some of these results are doubtful; see the notes after them.", "structure": {"cell": {"a": 13.674, "b": 7.9, "c": 6.854, "beta": 109.93}, "sites": [["Li", "4i", 0.248, 0, 0.4814], ["Ge", "2a", 0, 0, 0], ["Ge", "4h", 0, 0.2592, 0.5], ["Br", "4i", 0.132, 0, 0.7639], ["Br", "4i", 0.3751, 0, 0.2608], ["Br", "8j", 0.1286, 0.2464, 0.2574]], "relaxed_in": "r²SCAN+rVV10", "starting_structure": "a calculated one from the Alexandria database"}, "values": {"sites": {"Li": {"Vzz_1e21_V_per_m2": -0.011, "asymmetry": 0.92, "isotope": "7Li", "quadrupole_coupling_size_MHz": 0.01, "highest_NQR_line_MHz": 0.006}, "Ge1": {"Vzz_1e21_V_per_m2": -0.46, "asymmetry": 0.46, "isotope": "73Ge", "quadrupole_coupling_size_MHz": 2.2, "highest_NQR_line_MHz": 0.36}, "Ge2": {"Vzz_1e21_V_per_m2": -0.82, "asymmetry": 0.62, "isotope": "73Ge", "quadrupole_coupling_size_MHz": 3.86, "highest_NQR_line_MHz": 0.623}, "Br1": {"Vzz_1e21_V_per_m2": 8.67, "asymmetry": 0.03, "Vzz_axis": "along its bonds to Ge and Li", "isotope": "79Br", "quadrupole_coupling_size_MHz": 64.7, "highest_NQR_line_MHz": 32.4}, "Br2": {"Vzz_1e21_V_per_m2": -15.5, "asymmetry": 0.19, "Vzz_axis": "towards a neighbouring Li", "isotope": "79Br", "quadrupole_coupling_size_MHz": 116, "highest_NQR_line_MHz": 58.1}, "Br3": {"Vzz_1e21_V_per_m2": -13.5, "asymmetry": 0.5, "Vzz_axis": "towards a neighbouring Li", "isotope": "79Br", "quadrupole_coupling_size_MHz": 101, "highest_NQR_line_MHz": 52.4}}}, "ground_state": {"method": "r²SCAN+rVV10", "program": "dft", "energy_above_hull_meV_per_atom": 23, "magnetic_order": "none"}, "notes_on_the_results": {"notes": ["By Löwdin's projections, Br1's p orbital along the axis of Vzz holds 1.74 electrons, and the two across it 1.79 each on average; Br2's p orbital along the axis of Vzz holds 1.91 electrons, and the two across it 1.70 each on average; Br3's p orbital along the axis of Vzz holds 1.92 electrons, and the two across it 1.75 each on average. These counts move charge from anions to cations, so they compare only between sites with like neighbours, and to about 0.03 electron. In our tests such counts followed large changes of a gradient, but not always those of about 10%.", "Where the asymmetry is near 1, Vzz's sign and axis say little."]}, "run_times": {"this_property": ["r²SCAN+rVV10 single point with electric field gradients (13 atoms, 126 k-points): 19 s on 16 vCPUs (Intel Xeon).", "r²SCAN+rVV10 single point (13 atoms, 126 k-points): 13 s on 16 vCPUs (Intel Xeon).", "Together these used 8.5 vCPU-minutes."]}}